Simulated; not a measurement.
{"series": "Core levels of the products of the adsorption of AcOH on monoclinic HfO₂(-111)", "what_changes": "how the surface is ended", "about": "These values are gathered from the members' own records, and the series may have further members that aren't given here. A pair of members is compared in the methods that have both. The methods disagree on it if two put it in opposite orders, each by more than any stated margin, and it's otherwise too close to tell if one is within that margin. Signs are counted likewise. A percentage is null where the mean size is within the margin. Agreement between methods doesn't show that they're right.", "quantities": [{"quantity": "O 1s binding energy from the clean face's vacuum level, in eV", "methods_and_checks": ["Plane-wave PAW DFT in VASP 6.6.1, as the difference of total energies with and without a core hole, corrected on a surface for the hole's periodic images. Each functional takes the same structure, which r²SCAN+rVV10 in our DFT code relaxed, mostly from a learned potential's proposal. Each element's binding energies are tied to one measured line, so the functionals' agreement on their size shows little, and it's their changes between members that test them. The runs have a frozen core, and on our test molecules r²SCAN's 2p shifts of Al, Si, P and S were on average 6 to 7% larger than all-electron PySCF's, by up to 0.6 eV, and some metals' were off by as large a share or more. A small shift whose initial- and final-state parts nearly cancel can be off by a larger one. A member with unlike atoms of an element gives the sort that its note names. Unless the quantity names an element, that atom can be of another element from one member to the next, as the one that binds comes first. Outside metals each face has its own zero, its vacuum level, so a change of binding energy between faces includes that of their potentials, and spectra wouldn't show it as it stands. Members can differ in their site and coverage, and their own records have the known errors."], "members": [{"member": "bare monoclinic HfO₂(-111)", "note": "1s of O in C2H3O2, bonded to C, and to Hf of the surface; its sort is unchecked against measurements", "r²SCAN": 537.28, "HSE06": 537.25, "PBEsol": 537.33}, {"member": "hydroxylated monoclinic HfO₂(-111), with 2.3 terminal OH and 2.3 bridging OH per nm²", "note": "1s of O in C2H3O2, bonded to C, and to Hf of the surface; its sort is unchecked against measurements", "r²SCAN": 537.22, "HSE06": 537.21, "PBEsol": 537.24}, {"member": "hydroxylated monoclinic HfO₂(-111), with 2.3 terminal OH, 2.3 bridging OH and 2.3 H₂O per nm²", "note": "1s of O in C2H3O2, bonded to C, and to Hf of the surface; its sort is unchecked against measurements", "r²SCAN": 536.62, "HSE06": 536.59, "PBEsol": 536.68}], "agreement": {"margin": 0.1, "all methods": {"on_each_member's_sign": {"agree": 3, "disagree": 0}, "on_each_pair's_order": {"agree": 2, "disagree": 0, "too_close_to_tell": 1}}, "HSE06 against r²SCAN": {"on_each_member's_sign": {"agree": 3, "disagree": 0}, "on_each_pair's_order": {"agree": 2, "disagree": 0, "too_close_to_tell": 1}, "mean_difference": -0.0233, "mean_absolute_difference_as_percent_of_the_mean_size": 0.0, "mean_absolute_difference_in_changes_between_members_as_percent_of_their_mean_size": 3.0}, "PBEsol against r²SCAN": {"on_each_member's_sign": {"agree": 3, "disagree": 0}, "on_each_pair's_order": {"agree": 2, "disagree": 0, "too_close_to_tell": 1}, "mean_difference": 0.0433, "mean_absolute_difference_as_percent_of_the_mean_size": 0.0, "mean_absolute_difference_in_changes_between_members_as_percent_of_their_mean_size": 6.1}}}, {"quantity": "shift from free AcOH's O bonded to C, in eV", "methods_and_checks": ["Plane-wave PAW DFT in VASP 6.6.1, as the difference of total energies with and without a core hole, corrected on a surface for the hole's periodic images. Each functional takes the same structure, which r²SCAN+rVV10 in our DFT code relaxed, mostly from a learned potential's proposal. Each element's binding energies are tied to one measured line, so the functionals' agreement on their size shows little, and it's their changes between members that test them. The runs have a frozen core, and on our test molecules r²SCAN's 2p shifts of Al, Si, P and S were on average 6 to 7% larger than all-electron PySCF's, by up to 0.6 eV, and some metals' were off by as large a share or more. A small shift whose initial- and final-state parts nearly cancel can be off by a larger one. A member with unlike atoms of an element gives the sort that its note names. Unless the quantity names an element, that atom can be of another element from one member to the next, as the one that binds comes first. Outside metals each face has its own zero, its vacuum level, so a change of binding energy between faces includes that of their potentials, and spectra wouldn't show it as it stands. Members can differ in their site and coverage, and their own records have the known errors."], "members": [{"member": "bare monoclinic HfO₂(-111)", "note": "1s of O in C2H3O2, bonded to C, and to Hf of the surface; counted from free AcOH's O bonded to C; its sort is unchecked against measurements", "r²SCAN": -0.91, "HSE06": -0.94, "PBEsol": -0.93}, {"member": "hydroxylated monoclinic HfO₂(-111), with 2.3 terminal OH and 2.3 bridging OH per nm²", "note": "1s of O in C2H3O2, bonded to C, and to Hf of the surface; counted from free AcOH's O bonded to C; its sort is unchecked against measurements", "r²SCAN": -0.96, "HSE06": -0.99, "PBEsol": -1.02}, {"member": "hydroxylated monoclinic HfO₂(-111), with 2.3 terminal OH, 2.3 bridging OH and 2.3 H₂O per nm²", "note": "1s of O in C2H3O2, bonded to C, and to Hf of the surface; counted from free AcOH's O bonded to C; its sort is unchecked against measurements", "r²SCAN": -1.56, "HSE06": -1.61, "PBEsol": -1.58}], "agreement": {"margin": 0.1, "all methods": {"on_each_member's_sign": {"agree": 3, "disagree": 0}, "on_each_pair's_order": {"agree": 2, "disagree": 0, "too_close_to_tell": 1}}, "HSE06 against r²SCAN": {"on_each_member's_sign": {"agree": 3, "disagree": 0}, "on_each_pair's_order": {"agree": 2, "disagree": 0, "too_close_to_tell": 1}, "mean_difference": -0.0367, "mean_absolute_difference_as_percent_of_the_mean_size": 3.2, "mean_absolute_difference_in_changes_between_members_as_percent_of_their_mean_size": 3.1}, "PBEsol against r²SCAN": {"on_each_member's_sign": {"agree": 3, "disagree": 0}, "on_each_pair's_order": {"agree": 2, "disagree": 0, "too_close_to_tell": 1}, "mean_difference": -0.0333, "mean_absolute_difference_as_percent_of_the_mean_size": 2.9, "mean_absolute_difference_in_changes_between_members_as_percent_of_their_mean_size": 6.2}}}, {"quantity": "C 1s binding energy from the clean face's vacuum level, in eV", "methods_and_checks": ["Plane-wave PAW DFT in VASP 6.6.1, as the difference of total energies with and without a core hole, corrected on a surface for the hole's periodic images. Each functional takes the same structure, which r²SCAN+rVV10 in our DFT code relaxed, mostly from a learned potential's proposal. Each element's binding energies are tied to one measured line, so the functionals' agreement on their size shows little, and it's their changes between members that test them. The runs have a frozen core, and on our test molecules r²SCAN's 2p shifts of Al, Si, P and S were on average 6 to 7% larger than all-electron PySCF's, by up to 0.6 eV, and some metals' were off by as large a share or more. A small shift whose initial- and final-state parts nearly cancel can be off by a larger one. A member with unlike atoms of an element gives the sort that its note names. Unless the quantity names an element, that atom can be of another element from one member to the next, as the one that binds comes first. Outside metals each face has its own zero, its vacuum level, so a change of binding energy between faces includes that of their potentials, and spectra wouldn't show it as it stands. Members can differ in their site and coverage, and their own records have the known errors."], "members": [{"member": "bare monoclinic HfO₂(-111)", "note": "1s of C in C2H3O2, bonded to 2 O and C; its own record has a doubt; its sort is unchecked against measurements. Its energy was slow to settle, probably as electrons drifted into a level that the hole pulls down, so every functional's value may include some or all of that transfer.", "r²SCAN": 293.99, "HSE06": 294.3, "PBEsol": 293.83}, {"member": "hydroxylated monoclinic HfO₂(-111), with 2.3 terminal OH and 2.3 bridging OH per nm²", "note": "1s of C in C2H3O2, bonded to 2 O and C; its own record has a doubt; its sort is unchecked against measurements. Its energy was slow to settle, probably as electrons drifted into a level that the hole pulls down, so every functional's value may include some or all of that transfer.", "r²SCAN": 293.95, "HSE06": 294.27, "PBEsol": 293.76}, {"member": "hydroxylated monoclinic HfO₂(-111), with 2.3 terminal OH, 2.3 bridging OH and 2.3 H₂O per nm²", "note": "1s of C in C2H3O2, bonded to 2 O and C; its own record has a doubt; its sort is unchecked against measurements. Its energy was slow to settle, probably as electrons drifted into a level that the hole pulls down, so every functional's value may include some or all of that transfer.", "r²SCAN": 293.54, "HSE06": 293.81, "PBEsol": 293.41}], "agreement": {"margin": 0.1, "all methods": {"on_each_member's_sign": {"agree": 3, "disagree": 0}, "on_each_pair's_order": {"agree": 2, "disagree": 0, "too_close_to_tell": 1}}, "HSE06 against r²SCAN": {"on_each_member's_sign": {"agree": 3, "disagree": 0}, "on_each_pair's_order": {"agree": 2, "disagree": 0, "too_close_to_tell": 1}, "mean_difference": 0.3, "mean_absolute_difference_as_percent_of_the_mean_size": 0.1, "mean_absolute_difference_in_changes_between_members_as_percent_of_their_mean_size": 11.1}, "PBEsol against r²SCAN": {"on_each_member's_sign": {"agree": 3, "disagree": 0}, "on_each_pair's_order": {"agree": 2, "disagree": 0, "too_close_to_tell": 1}, "mean_difference": -0.16, "mean_absolute_difference_as_percent_of_the_mean_size": 0.1, "mean_absolute_difference_in_changes_between_members_as_percent_of_their_mean_size": 13.3}}}, {"quantity": "shift from free AcOH's C bonded to 2 O and C, in eV", "methods_and_checks": ["Plane-wave PAW DFT in VASP 6.6.1, as the difference of total energies with and without a core hole, corrected on a surface for the hole's periodic images. Each functional takes the same structure, which r²SCAN+rVV10 in our DFT code relaxed, mostly from a learned potential's proposal. Each element's binding energies are tied to one measured line, so the functionals' agreement on their size shows little, and it's their changes between members that test them. The runs have a frozen core, and on our test molecules r²SCAN's 2p shifts of Al, Si, P and S were on average 6 to 7% larger than all-electron PySCF's, by up to 0.6 eV, and some metals' were off by as large a share or more. A small shift whose initial- and final-state parts nearly cancel can be off by a larger one. A member with unlike atoms of an element gives the sort that its note names. Unless the quantity names an element, that atom can be of another element from one member to the next, as the one that binds comes first. Outside metals each face has its own zero, its vacuum level, so a change of binding energy between faces includes that of their potentials, and spectra wouldn't show it as it stands. Members can differ in their site and coverage, and their own records have the known errors."], "members": [{"member": "bare monoclinic HfO₂(-111)", "note": "1s of C in C2H3O2, bonded to 2 O and C; counted from free AcOH's C bonded to 2 O and C; its own record has a doubt; its sort is unchecked against measurements. Its energy was slow to settle, probably as electrons drifted into a level that the hole pulls down, so every functional's value may include some or all of that transfer.", "r²SCAN": -1.27, "HSE06": -1.17, "PBEsol": -1.34}, {"member": "hydroxylated monoclinic HfO₂(-111), with 2.3 terminal OH and 2.3 bridging OH per nm²", "note": "1s of C in C2H3O2, bonded to 2 O and C; counted from free AcOH's C bonded to 2 O and C; its own record has a doubt; its sort is unchecked against measurements. Its energy was slow to settle, probably as electrons drifted into a level that the hole pulls down, so every functional's value may include some or all of that transfer.", "r²SCAN": -1.31, "HSE06": -1.21, "PBEsol": -1.4}, {"member": "hydroxylated monoclinic HfO₂(-111), with 2.3 terminal OH, 2.3 bridging OH and 2.3 H₂O per nm²", "note": "1s of C in C2H3O2, bonded to 2 O and C; counted from free AcOH's C bonded to 2 O and C; its own record has a doubt; its sort is unchecked against measurements. Its energy was slow to settle, probably as electrons drifted into a level that the hole pulls down, so every functional's value may include some or all of that transfer.", "r²SCAN": -1.72, "HSE06": -1.67, "PBEsol": -1.76}], "agreement": {"margin": 0.1, "all methods": {"on_each_member's_sign": {"agree": 3, "disagree": 0}, "on_each_pair's_order": {"agree": 2, "disagree": 0, "too_close_to_tell": 1}}, "HSE06 against r²SCAN": {"on_each_member's_sign": {"agree": 3, "disagree": 0}, "on_each_pair's_order": {"agree": 2, "disagree": 0, "too_close_to_tell": 1}, "mean_difference": 0.0833, "mean_absolute_difference_as_percent_of_the_mean_size": 5.8, "mean_absolute_difference_in_changes_between_members_as_percent_of_their_mean_size": 11.1}, "PBEsol against r²SCAN": {"on_each_member's_sign": {"agree": 3, "disagree": 0}, "on_each_pair's_order": {"agree": 2, "disagree": 0, "too_close_to_tell": 1}, "mean_difference": -0.0667, "mean_absolute_difference_as_percent_of_the_mean_size": 4.7, "mean_absolute_difference_in_changes_between_members_as_percent_of_their_mean_size": 11.1}}}, {"quantity": "shift from free AcOH's C bonded to 3 H and C, in eV", "methods_and_checks": ["Plane-wave PAW DFT in VASP 6.6.1, as the difference of total energies with and without a core hole, corrected on a surface for the hole's periodic images. Each functional takes the same structure, which r²SCAN+rVV10 in our DFT code relaxed, mostly from a learned potential's proposal. Each element's binding energies are tied to one measured line, so the functionals' agreement on their size shows little, and it's their changes between members that test them. The runs have a frozen core, and on our test molecules r²SCAN's 2p shifts of Al, Si, P and S were on average 6 to 7% larger than all-electron PySCF's, by up to 0.6 eV, and some metals' were off by as large a share or more. A small shift whose initial- and final-state parts nearly cancel can be off by a larger one. A member with unlike atoms of an element gives the sort that its note names. Unless the quantity names an element, that atom can be of another element from one member to the next, as the one that binds comes first. Outside metals each face has its own zero, its vacuum level, so a change of binding energy between faces includes that of their potentials, and spectra wouldn't show it as it stands. Members can differ in their site and coverage, and their own records have the known errors."], "members": [{"member": "bare monoclinic HfO₂(-111)", "note": "1s of C in C2H3O2, bonded to 3 H and C; counted from free AcOH's C bonded to 3 H and C; its sort is unchecked against measurements", "r²SCAN": -1.06, "HSE06": -1.05, "PBEsol": -1.08}, {"member": "hydroxylated monoclinic HfO₂(-111), with 2.3 terminal OH and 2.3 bridging OH per nm²", "note": "1s of C in C2H3O2, bonded to 3 H and C; counted from free AcOH's C bonded to 3 H and C; its sort is unchecked against measurements", "r²SCAN": -0.86, "HSE06": -0.83, "PBEsol": -0.91}, {"member": "hydroxylated monoclinic HfO₂(-111), with 2.3 terminal OH, 2.3 bridging OH and 2.3 H₂O per nm²", "note": "1s of C in C2H3O2, bonded to 3 H and C; counted from free AcOH's C bonded to 3 H and C; its sort is unchecked against measurements", "r²SCAN": -1.32, "HSE06": -1.31, "PBEsol": -1.33}], "agreement": {"margin": 0.1, "all methods": {"on_each_member's_sign": {"agree": 3, "disagree": 0}, "on_each_pair's_order": {"agree": 3, "disagree": 0}}, "HSE06 against r²SCAN": {"on_each_member's_sign": {"agree": 3, "disagree": 0}, "on_each_pair's_order": {"agree": 3, "disagree": 0}, "mean_difference": 0.0167, "mean_absolute_difference_as_percent_of_the_mean_size": 1.5, "mean_absolute_difference_in_changes_between_members_as_percent_of_their_mean_size": 4.3}, "PBEsol against r²SCAN": {"on_each_member's_sign": {"agree": 3, "disagree": 0}, "on_each_pair's_order": {"agree": 3, "disagree": 0}, "mean_difference": -0.0267, "mean_absolute_difference_as_percent_of_the_mean_size": 2.5, "mean_absolute_difference_in_changes_between_members_as_percent_of_their_mean_size": 8.7}}}, {"quantity": "shift from the substrate's own line, of a surface atom that the species has changed, in eV", "methods_and_checks": ["Plane-wave PAW DFT in VASP 6.6.1, as the difference of total energies with and without a core hole, corrected on a surface for the hole's periodic images. Each functional takes the same structure, which r²SCAN+rVV10 in our DFT code relaxed, mostly from a learned potential's proposal. Each element's binding energies are tied to one measured line, so the functionals' agreement on their size shows little, and it's their changes between members that test them. The runs have a frozen core, and on our test molecules r²SCAN's 2p shifts of Al, Si, P and S were on average 6 to 7% larger than all-electron PySCF's, by up to 0.6 eV, and some metals' were off by as large a share or more. A small shift whose initial- and final-state parts nearly cancel can be off by a larger one. A member with unlike atoms of an element gives the sort that its note names. Unless the quantity names an element, that atom can be of another element from one member to the next, as the one that binds comes first. Outside metals each face has its own zero, its vacuum level, so a change of binding energy between faces includes that of their potentials, and spectra wouldn't show it as it stands. Members can differ in their site and coverage, and their own records have the known errors."], "members": [{"member": "bare monoclinic HfO₂(-111)", "note": "4f7/2 of surface Hf bonded to 6 O, and to O of the species; its sort is unchecked against measurements", "r²SCAN": -0.01, "HSE06": 0.01, "PBEsol": -0.02}, {"member": "hydroxylated monoclinic HfO₂(-111), with 2.3 terminal OH and 2.3 bridging OH per nm²", "note": "4f7/2 of surface Hf bonded to 6 O, and to O of the species; its sort is unchecked against measurements", "r²SCAN": 0.12, "HSE06": 0.14, "PBEsol": 0.12}, {"member": "hydroxylated monoclinic HfO₂(-111), with 2.3 terminal OH, 2.3 bridging OH and 2.3 H₂O per nm²", "note": "4f7/2 of surface Hf bonded to 6 O, and to O of the species; its sort is unchecked against measurements", "r²SCAN": 0.18, "HSE06": 0.2, "PBEsol": 0.17}], "agreement": {"margin": 0.1, "all methods": {"on_each_member's_sign": {"agree": 2, "disagree": 0, "too_close_to_tell": 1}, "on_each_pair's_order": {"agree": 2, "disagree": 0, "too_close_to_tell": 1}}, "HSE06 against r²SCAN": {"on_each_member's_sign": {"agree": 2, "disagree": 0, "too_close_to_tell": 1}, "on_each_pair's_order": {"agree": 2, "disagree": 0, "too_close_to_tell": 1}, "mean_difference": 0.02, "mean_absolute_difference_as_percent_of_the_mean_size": 19.4, "mean_absolute_difference_in_changes_between_members_as_percent_of_their_mean_size": 0.0}, "PBEsol against r²SCAN": {"on_each_member's_sign": {"agree": 2, "disagree": 0, "too_close_to_tell": 1}, "on_each_pair's_order": {"agree": 2, "disagree": 0, "too_close_to_tell": 1}, "mean_difference": -0.00667, "mean_absolute_difference_as_percent_of_the_mean_size": 6.5, "mean_absolute_difference_in_changes_between_members_as_percent_of_their_mean_size": 5.3}}}]}